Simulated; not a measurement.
{"formula": "Y2GaSi2", "space_group": "Immm", "property": "optical response and colour of a metal", "method": {"name": "r²SCAN", "program": "dft", "known_error": "In our tests on 21 metals, its reflectance near 633 nm missed the measured one by 4 percentage points in the median, but by 19 to 28 in copper, TiN and AuAl₂, and in an earlier test by 38 in VN."}, "notes": ["The spectrum is that of independent particles, without local fields or spin–orbit coupling. The free electrons' damping isn't calculated, but taken as 0.1 eV. The transitions between bands are smeared by 0.1 eV, and their lifetimes, which would smooth peaks and dips, are left out.", "A reflectance is a flat surface's at normal incidence, and the colour is that of its mirror reflection in daylight. They and ε are means over polarisations. The film is free-standing and has that mean ε, and the sunlight is AM1.5G. The sphere is far smaller than the wavelength, and a value for a range is a mean over photon energy.", "The lowest plasmon is taken as the first energy at which ε₁ rises through zero with an ε₂ under 2, or under 5 if that zero is sharp. The strongest peak of energy loss can lie far higher. Over 8 eV ε₁ often grazes zero, so the plasmon can be many eV wide, and another zero could have counted. Its energy hasn't been tested against measurement."], "structure": {"cell": {"a": 4.04, "b": 5.882, "c": 8.617}, "sites": [["Y", "4i", 0, 0, 0.2842], ["Ga", "2b", 0, 0.5, 0.5], ["Si", "4g", 0, 0.2965, 0]], "relaxed_in": "r²SCAN", "starting_structure": "a calculated one from the Alexandria database"}, "values": {"unscreened_plasma_energy_of_free_electrons_eV": 4.4, "least_unscreened_plasma_energy_over_polarisations_eV": 3.12, "polarisation_of_plasmon_and_onset": "along b", "lowest_plasmon_eV": 14.76, "interband_onset_eV": null, "reflectance_percent": {"450 nm": 51, "550 nm": 54, "633 nm": 54, "650 nm": 53}, "permittivity_at_633_nm": {"ε1": 3.1, "ε2": 21}, "interband_ε2": {"0.5 eV": 32, "0.75 eV": 28, "1 eV": 22, "1.25 eV": 19, "1.5 eV": 22, "2 eV": 21, "3 eV": 14, "5 eV": 9.7}, "colour_CIELAB": {"L*": 78, "a*": -1, "b*": 3, "C*": 3}, "sunlight_absorbed_by_an_opaque_piece_percent": 46, "daylight_through_a_10_nm_film_percent": 23, "width_of_hyperbolic_range_eV": 0.0, "absorption_of_a_small_sphere_in_water_um2_per_um3": {"400 to 700 nm": 13, "700 to 1350 nm": 4.8}, "mean_interband_ε2_from_800_to_2500_nm": 24}, "ground_state": {"method": "r²SCAN", "program": "dft", "energy_above_hull_meV_per_atom": 49, "magnetic_order": "none"}, "notes_on_the_results": {"notes": ["The free electrons' plasma energy is 4.40 eV (4.3 along a, 5.5 along b and 3.1 along c). The plasmon is given for light polarised along b, where the crystal conducts best. With the transitions between bands, the lowest plasmon lies at 14.76 eV, where that polarisation's ε₁ rises through zero and ε₂, with the free electrons' part, is 0.18.", "For light polarised along b, the ε₂ of the transitions between bands is already over 1 at 0.3 eV, the lowest energy that is looked at, so no onset is given. A clear window, in which it stays under 1 just above the plasmon, is looked for only where the plasmon lies under 5 eV.", "At 633 nm, by axis, ε is 4.9 + 19i along a, −8.4 + 27i along b and 13 + 19i along c. Depending on the polarisation, it reflects 49% along a, 64% along b and 48% along c, a contrast of 16 points.", "The absorption of a small sphere of it in water has no strong, clear peak between 0.5 and 5 eV, but rises to 55 μm² per μm³ by 5 eV. The sphere's plasmon needs ε₁ near −3.5 and a small ε₂.", "From 0.74 eV to 5.05 eV, ε₁ is negative for one polarisation and positive for another. But to count as hyperbolic it has to be larger in size than ε₂ in both, and no such range is 0.05 eV wide. Within that stretch it comes nearest at 1.01 eV, where ε is 1.2 + 21i along a, −23 + 39i along b and 5.9 + 9.7i along c."]}, "run_times": {"this_property": ["r²SCAN single point with independent-particle optics (5 atoms, 576 k-points, 288-point k-mesh for the optics, 62 bands, k·p interpolation between the k-points): 35 s on 4 vCPUs (AMD EPYC)."]}}